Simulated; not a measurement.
{"formula": "Ga7AlO12", "space_group": "P-1", "property": "point defect", "of": {"defect": "N on O's site", "site": ["O", "2i", 0.2924, 0.0622, 0.2753]}, "method": {"name": "HSE06 supercell at one k-point, with the atoms held where r²SCAN left them after a search in PBEsol, and corrected for its size", "program": "VASP 6.6.1, with our DFT code for the band gap and the permittivities, and pydefect 0.10.1 for the correction", "known_error": "Only two deep acceptors' levels were checked, which were 0.06 and 0.13 eV deeper than measured."}, "notes": ["Each charge's spin was chosen in PBEsol, at a k-point that splits degenerate levels, so a higher one may be the true one. Only the nearest neighbours are listed, so longer bonds may be left out.", "The remaining notes are on the crystal's structure and ground state.", "The gap in r²SCAN is typically 20 to 30% too narrow, by our tests."], "caution": "Some of these results are doubtful; see the notes after them.", "structure": {"cell": {"a": 7.48, "b": 7.593, "c": 8.363, "alpha": 72.73, "beta": 75.3, "gamma": 67.4}, "sites": [["Ga", "2i", 0.0273, 0.291, 0.2881], ["Ga", "2i", 0.0935, 0.0899, 0.7048], ["Ga", "2i", 0.1635, 0.6586, 0.0444], ["Ga", "2i", 0.2259, 0.4576, 0.4614], ["Ga", "2i", 0.2768, 0.0415, 0.0368], ["Ga", "2i", 0.3427, 0.8434, 0.4545], ["Ga", "2i", 0.4102, 0.4113, 0.7969], ["Al", "2i", 0.4709, 0.21, 0.2102], ["O", "2i", 0.0376, 0.3103, 0.5267], ["O", "2i", 0.0516, 0.276, 0.0557], ["O", "2i", 0.1235, 0.8831, 0.618], ["O", "2i", 0.1249, 0.8677, 0.1315], ["O", "2i", 0.197, 0.4721, 0.6954], ["O", "2i", 0.2207, 0.4358, 0.2195], ["O", "2i", 0.2924, 0.0622, 0.2753], ["O", "2i", 0.3099, 0.0189, 0.8047], ["O", "2i", 0.3752, 0.6338, 0.3697], ["O", "2i", 0.3802, 0.6229, 0.878], ["O", "2i", 0.4496, 0.2231, 0.4359], ["O", "2i", 0.4619, 0.1936, 0.9779]], "relaxed_in": "r²SCAN", "starting_structure": "an ordered model of a disordered alloy, made by putting other elements into a structure from the Materials Project or the Crystallography Open Database and relaxing it with the learned potential PET-OMat"}, "values": {"host_band_gap_eV": 4.38, "stable_charges": [1, 0, -1], "transition_levels": [{"charges": "+1/0", "above_valence_band_eV": 1.1, "below_conduction_band_eV": 3.28}, {"charges": "0/-1", "above_valence_band_eV": 1.73, "below_conduction_band_eV": 2.65}]}, "ground_state": {"method": "r²SCAN", "program": "our DFT code", "energy_above_hull_meV_per_atom": 2, "magnetic_order": "none"}, "notes_on_the_results": {"notes": ["Charges from +1 to −1 were calculated, in a supercell of 120 atoms whose images lie 9.7 Å apart. There, at one mean-value k-point, away from Γ, VASP relaxed ten defect structures with PBEsol, and then, with r²SCAN, the best at each charge that the defect held. A relaxation stops, often at its first step in the second functional, once it is predicted to gain under 4 meV more in the first or 8 meV in the second, and that gain is counted. One that runs out of steps may have up to 50 meV left. The size correction (after Kumagai and Oba) uses a static permittivity of 9.6 to 12.1 by axis. Of three sites it is on the one that is lowest at a charge of −1, by 0.13 and 0.42 eV in PBEsol. Its other charges were started only there, and on another site its levels may differ. Of the twelve sites that O has, only three were calculated.", "VASP then ran HSE06 on three of the defect's structures and on the perfect cell, with the atoms held. Those are the states that were stable in r²SCAN or might become so, and the hybrid hasn't tested any other charge. The valence-band top is the perfect cell's highest level, moved by r²SCAN's step from its k-point to the true top, and the gap of 4.4 eV is HSE06's by our DFT code.", "As the Fermi level rises through the gap, the defect's charge goes from +1 to 0, then −1. (+1/0) lies 1.10 eV above the valence-band top and 3.28 eV below the conduction-band bottom. (0/−1) lies 1.73 eV above the valence-band top and 2.65 eV below the conduction-band bottom.", "Counting from the valence-band top, the study from r²SCAN's energies, in the same gap, has (+1/0) at 1.16 eV; (0/−1) at 1.86 eV.", "At a charge of −1, it has 3 Ga at 1.84 to 1.96 Å and 1 Al at 1.91 Å, where O had 3 Ga at 1.86 to 2.08 Å and 1 Al at 1.94 Å. At a charge of 0, with one unpaired electron and 67% of the atoms' spin on one N, it has 3 Ga at 1.88 to 2.19 Å and 1 Al at 2.01 Å, where O had 3 Ga at 1.86 to 2.08 Å and 1 Al at 1.94 Å. At a charge of +1, with two unpaired electrons and 72% of the atoms' spin on one N, it has 1 Ga at 1.91 Å and 1 Al at 2.04 Å, where O had 3 Ga at 1.86 to 2.08 Å and 1 Al at 1.94 Å (of which 2 Ga are now 2.36 Å away).", "HSE06 often makes so wide a gap too narrow, by a few tenths of an eV or, in the widest, by over 2 eV, so levels may lie further from one edge or both than is given, and one just inside the true gap may be missed."]}, "run_times": {"this_property": ["Our DFT code, r²SCAN single point (40 atoms, 3×3×3 k-mesh): 16 s on 4 vCPUs (AMD EPYC 9R45).", "Our DFT code, HSE06 single point with band energies (40 atoms, 18 k-points, bands at 1 k-point): 4.1 min on 16 vCPUs (AMD EPYC).", "Our DFT code, r²SCAN single point with band energies (40 atoms, 48 k-points, bands at 4 k-points): 19 s on 16 vCPUs (AMD EPYC).", "Our DFT code, r²SCAN DFPT Γ-point phonons, permittivity and Born charges with their ground state (40 atoms, 3×3×3 k-mesh, further k-points of its own for the field's response): 4.3 min on 16 vCPUs (AMD EPYC).", "pydefect, finite-size charge corrections, 11 runs: 2 to 3 s each on 4 vCPUs, summing to 25 s.", "Its runs, timed or not, include those on the perfect crystal, and the semilocal search for the defect's structures."]}}